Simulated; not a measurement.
{"formula": "YSc2Ni4Si4", "space_group": "Immm", "property": "orbital make-up of the electronic states", "method": {"name": "r²SCAN, with Löwdin's projections of the states", "program": "our DFT code", "known_error": "In our tests on 61 crystals, our DFT code and VASP agreed within 0.05 eV on a centre and 1 point on a share nine times in ten, but another choice of orbitals often changes a share by 10 to 60% of itself, and typically moves a centre by 0.1 eV, or by 0.3 for an early metal's d and 0.7 for a metal's p."}, "notes": ["Our DFT code projects the states on free atoms' orbitals, made orthogonal by Löwdin's method, and our own script averages over energy, so counts and shares are approximate.", "A shell's centre is the mean energy of the middle 80% of its filled states, over all its element's atoms, and its marks are the means around their 10% and 90% points. Its count includes its share of the bonds, so a formally empty shell has one too.", "Energies are from the Fermi level, and states are counted down to −12 eV, or −17 for Y 4d, Sc 3d and Si 3p. A shell may have gaps between its marks, so its centre is a mean and needn't be a level. Weight in a distant band can pull a mark far out, and the centre too.", "Densities of states are of both spins, and are converged to about 5%, except beside narrow peaks and in dips. Those at the Fermi level are averaged over about 0.1 eV, so beside a steep edge they take in its tail.", "The rest of the states lies in shells that aren't named, such as most elements' outer s, or in no orbital, as between the atoms. Most metals' empty p shells aren't projected on, so their neighbours' counts and shares take in part of that weight.", "The d shells of Y and Sc are wide enough to take in part of the neighbours' states, so their weight in the filled states and at the Fermi level can be too high."], "values": {"filled_shells": {"Y 4d": {"electrons_per_atom": 2.4, "centre_eV": -2.78, "lower_mark_eV": -7.4, "upper_mark_eV": -0.5}, "Sc 3d": {"electrons_per_atom": 2.0, "centre_eV": -2.39, "lower_mark_eV": -6.8, "upper_mark_eV": -0.4}, "Ni 3d": {"electrons_per_atom": 8.8, "centre_eV": -2.22, "lower_mark_eV": -3.7, "upper_mark_eV": -1.1}, "Si 3p": {"electrons_per_atom": 3.2, "centre_eV": -3.31, "lower_mark_eV": -5.9, "upper_mark_eV": -0.8}}, "states_at_the_fermi_level_per_eV_per_atom": 0.38, "mean_states_per_eV_per_atom_in_ranges_from_the_fermi_level": {"−1.5 to 0 eV": 0.76, "−0.3 to 0 eV": 0.41, "0 to 0.3 eV": 0.49, "0 to 1.5 eV": 0.36}, "shares_at_the_fermi_level_percent": {"Ni 3d": 36, "Si 3p": 23, "Sc 3d": 20, "Y 4d": 15, "the rest": 6}, "states_at_the_fermi_level_per_eV_per_atom_of_its_element": {"Y 4d": 0.61, "Sc 3d": 0.42, "Ni 3d": 0.37, "Si 3p": 0.24}}, "structure": {"cell": {"a": 3.864, "b": 6.546, "c": 12.711}, "sites": [["Y", "2a", 0, 0, 0], ["Sc", "4j", 0.5, 0, 0.3736], ["Ni", "8l", 0, 0.3031, 0.3219], ["Si", "4h", 0, 0.1821, 0.5], ["Si", "4i", 0, 0, 0.2236]], "relaxed_in": "r²SCAN", "starting_structure": "a calculated one from the Open Quantum Materials Database"}, "ground_state": {"method": "r²SCAN", "program": "our DFT code", "energy_above_hull_meV_per_atom": 23, "magnetic_order": "none"}, "notes_on_the_results": {"notes": ["Within 1.5 eV of the Fermi level the density of states, per eV and atom and averaged over about 0.1 eV, is highest (1.28) at −1.35 eV. Within 1.5 eV of the Fermi level it is lowest (0.20) at +1.20 eV."]}, "run_times": {"this_property": ["Our DFT code, r²SCAN single point with density of states (11 atoms, 10×10×10 k-mesh, 18×18×18 k-mesh for the density of states): 69 s on 16 vCPUs (AMD EPYC)."]}}